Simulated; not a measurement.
{"formula": "C10H12CoN2O8P2", "space_group": "P-1", "property": "electric field gradients and quadrupole couplings", "method": {"name": "r²SCAN+rVV10", "program": "dft", "known_error": "In our tests on 74 crystals, none a known magnet or with a U, 83 quadrupole couplings lay typically 10% from the measured ones, but small ones can be far off, and in four salts with nearly degenerate d orbitals Fe's Mössbauer splittings were mostly 1.6 to 3 times too large."}, "notes": ["The gradients are for atoms at rest. Vzz is the tensor's principal value of largest size. A coupling is the size of eQVzz/h, for the isotope's tabulated quadrupole moment Q (Stone, IAEA, INDC(NDS)-0833, 2021). A site's number counts its element's sites in the structure's order.", "The gradients are those of the magnetic state, whose order, uneven filling of the orbitals or slight distortion can give a site a gradient or an asymmetry that the structure's symmetry forbids. Where it makes a site's atoms differ, the largest is given. An NQR line leaves out the hyperfine field of that order, which would split it.", "Our tests had no ²H, and no ¹⁴N in a molecule. Where water or a CH₃, NH₃ or NH₄ group turns, a measured coupling is an average, and can be far smaller.", "The remaining notes are on the crystal's structure and ground state.", "Without a U, the gap in r²SCAN+rVV10 of a compound with moments on an open d shell can be several times too narrow.", "r²SCAN+rVV10 can choose the wrong magnetic order, or give one to a crystal that really has none."], "caution": "Some of these results are doubtful; see the notes after them.", "values": {"sites": {"N1": {"Vzz_1e21_V_per_m2": -6.2, "asymmetry": 0.04, "isotope": "14N", "quadrupole_coupling_size_MHz": 3.07, "highest_NQR_line_MHz": 2.33}, "N2": {"Vzz_1e21_V_per_m2": -7.3, "asymmetry": 0.14, "isotope": "14N", "quadrupole_coupling_size_MHz": 3.61, "highest_NQR_line_MHz": 2.84}, "H1": {"Vzz_1e21_V_per_m2": 2.81, "asymmetry": 0.07, "isotope": "2H", "quadrupole_coupling_size_MHz": 0.194, "highest_NQR_line_MHz": 0.149}, "H2": {"Vzz_1e21_V_per_m2": 2.59, "asymmetry": 0.16, "isotope": "2H", "quadrupole_coupling_size_MHz": 0.179, "highest_NQR_line_MHz": 0.141}, "H3": {"Vzz_1e21_V_per_m2": 2.9, "asymmetry": 0.06, "isotope": "2H", "quadrupole_coupling_size_MHz": 0.2, "highest_NQR_line_MHz": 0.153}, "H4": {"Vzz_1e21_V_per_m2": 2.76, "asymmetry": 0.08, "isotope": "2H", "quadrupole_coupling_size_MHz": 0.191, "highest_NQR_line_MHz": 0.147}, "H5": {"Vzz_1e21_V_per_m2": 2.86, "asymmetry": 0.04, "isotope": "2H", "quadrupole_coupling_size_MHz": 0.198, "highest_NQR_line_MHz": 0.15}, "H6": {"Vzz_1e21_V_per_m2": 2.99, "asymmetry": 0.11, "isotope": "2H", "quadrupole_coupling_size_MHz": 0.207, "highest_NQR_line_MHz": 0.161}, "H7": {"Vzz_1e21_V_per_m2": 2.5, "asymmetry": 0.1, "isotope": "2H", "quadrupole_coupling_size_MHz": 0.173, "highest_NQR_line_MHz": 0.134}, "H8": {"Vzz_1e21_V_per_m2": 2.79, "asymmetry": 0.04, "isotope": "2H", "quadrupole_coupling_size_MHz": 0.193, "highest_NQR_line_MHz": 0.147}, "H9": {"Vzz_1e21_V_per_m2": 2.81, "asymmetry": 0.08, "isotope": "2H", "quadrupole_coupling_size_MHz": 0.194, "highest_NQR_line_MHz": 0.149}, "H10": {"Vzz_1e21_V_per_m2": 2.86, "asymmetry": 0.06, "isotope": "2H", "quadrupole_coupling_size_MHz": 0.198, "highest_NQR_line_MHz": 0.151}, "H11": {"Vzz_1e21_V_per_m2": 2.84, "asymmetry": 0.04, "isotope": "2H", "quadrupole_coupling_size_MHz": 0.196, "highest_NQR_line_MHz": 0.15}, "H12": {"Vzz_1e21_V_per_m2": 2.0, "asymmetry": 0.17, "isotope": "2H", "quadrupole_coupling_size_MHz": 0.138, "highest_NQR_line_MHz": 0.109}, "Co": {"Vzz_1e21_V_per_m2": -9.6, "asymmetry": 0.82, "Vzz_axis": "along its bonds to N and O", "isotope": "59Co", "quadrupole_coupling_size_MHz": 97.5, "highest_NQR_line_MHz": 19.4}, "C1": {"Vzz_1e21_V_per_m2": 2.43, "asymmetry": 0.96}, "C2": {"Vzz_1e21_V_per_m2": 2.28, "asymmetry": 0.85}, "C3": {"Vzz_1e21_V_per_m2": 3.16, "asymmetry": 0.19}, "C4": {"Vzz_1e21_V_per_m2": 3.04, "asymmetry": 0.14}, "C5": {"Vzz_1e21_V_per_m2": 3.33, "asymmetry": 0.87}, "C6": {"Vzz_1e21_V_per_m2": 3.92, "asymmetry": 0.02}, "C7": {"Vzz_1e21_V_per_m2": 4.14, "asymmetry": 0.06}, "C8": {"Vzz_1e21_V_per_m2": 3.01, "asymmetry": 0.78}, "C9": {"Vzz_1e21_V_per_m2": 3.05, "asymmetry": 0.06}, "C10": {"Vzz_1e21_V_per_m2": 3.23, "asymmetry": 0.04}, "P1": {"Vzz_1e21_V_per_m2": -2.87, "asymmetry": 0.91}, "P2": {"Vzz_1e21_V_per_m2": -3.79, "asymmetry": 0.59}, "O1": {"Vzz_1e21_V_per_m2": 8.41, "asymmetry": 0.42, "isotope": "17O", "quadrupole_coupling_size_MHz": 5.21, "highest_NQR_line_MHz": 1.51}, "O2": {"Vzz_1e21_V_per_m2": 9.75, "asymmetry": 0.38, "isotope": "17O", "quadrupole_coupling_size_MHz": 6.03, "highest_NQR_line_MHz": 1.76}, "O3": {"Vzz_1e21_V_per_m2": 11.5, "asymmetry": 0.82, "isotope": "17O", "quadrupole_coupling_size_MHz": 7.12, "highest_NQR_line_MHz": 1.94}, "O4": {"Vzz_1e21_V_per_m2": 8.63, "asymmetry": 0.34, "isotope": "17O", "quadrupole_coupling_size_MHz": 5.34, "highest_NQR_line_MHz": 1.57}, "O5": {"Vzz_1e21_V_per_m2": 11.0, "asymmetry": 0.79, "isotope": "17O", "quadrupole_coupling_size_MHz": 6.82, "highest_NQR_line_MHz": 1.87}, "O6": {"Vzz_1e21_V_per_m2": 11.8, "asymmetry": 0.84, "isotope": "17O", "quadrupole_coupling_size_MHz": 7.3, "highest_NQR_line_MHz": 1.98}, "O7": {"Vzz_1e21_V_per_m2": 8.41, "asymmetry": 0.55, "isotope": "17O", "quadrupole_coupling_size_MHz": 5.2, "highest_NQR_line_MHz": 1.48}, "O8": {"Vzz_1e21_V_per_m2": 10.4, "asymmetry": 0.92, "isotope": "17O", "quadrupole_coupling_size_MHz": 6.44, "highest_NQR_line_MHz": 1.73}}}, "structure": {"cell": {"a": 9.187, "b": 8.162, "c": 9.818, "alpha": 93.05, "beta": 103.96, "gamma": 100.98}, "sites": [["N", "2i", 0.0815, 0.2255, 0.1661], ["N", "2i", 0.1862, 0.7033, 0.9152], ["H", "2i", 0.1088, 0.6582, 0.2313], ["H", "2i", 0.0714, 0.8439, 0.454], ["H", "2i", 0.0779, 0.2097, 0.8217], ["H", "2i", 0.244, 0.1657, 0.3288], ["H", "2i", 0.3652, 0.5861, 0.283], ["H", "2i", 0.3158, 0.6109, 0.5133], ["H", "2i", 0.3416, 0.2509, 0.6492], ["H", "2i", 0.3146, 0.106, 0.9124], ["H", "2i", 0.3778, 0.6647, 0.8563], ["H", "2i", 0.4039, 0.0867, 0.1742], ["H", "2i", 0.5079, 0.5984, 0.0968], ["H", "2i", 0.489, 0.8407, 0.5084], ["Co", "2i", 0.0612, 0.7292, 0.7132], ["C", "2i", 0.0345, 0.2398, 0.0264], ["C", "2i", 0.1119, 0.7062, 0.0174], ["C", "2i", 0.1721, 0.6621, 0.1514], ["C", "2i", 0.1179, 0.1995, 0.9333], ["C", "2i", 0.2122, 0.174, 0.2161], ["C", "2i", 0.3157, 0.6217, 0.1802], ["C", "2i", 0.2518, 0.1427, -0.0149], ["C", "2i", 0.3241, 0.6646, 0.9434], ["C", "2i", 0.3002, 0.1304, 0.1289], ["C", "2i", 0.3944, 0.6255, 0.0756], ["P", "2i", 0.1717, 0.3994, 0.5778], ["P", "2i", 0.3037, 0.9358, 0.5738], ["O", "2i", 0.0641, 0.2473, 0.4848], ["O", "2i", 0.0966, 0.5054, 0.6569], ["O", "2i", 0.1714, 0.8952, 0.4337], ["O", "2i", 0.2401, 0.907, 0.7001], ["O", "2i", 0.2973, 0.3392, 0.6912], ["O", "2i", 0.254, 0.4976, 0.4738], ["O", "2i", 0.3994, 0.1096, 0.5769], ["O", "2i", 0.4106, 0.8052, 0.5659]], "relaxed_in": "r²SCAN+rVV10", "starting_structure": "a measured one from the Crystallography Open Database"}, "ground_state": {"method": "r²SCAN+rVV10", "program": "dft", "energy_above_hull_meV_per_atom": 145, "magnetic_order": "antiferromagnetic"}, "notes_on_the_results": {"notes": ["By Löwdin's projections, Co's d orbitals hold 7.24 electrons, and dxy + dx²−y² − (dxz + dyz)/2 − dz² is −0.26, with z along the axis of Vzz. These counts move charge from anions to cations, so they compare only between sites with like neighbours, and to about 0.03 electron. A positive imbalance makes Vzz more positive, but uneven p orbitals, which aren't counted, often outweigh it.", "Where the asymmetry is near 1, Vzz's sign and axis say little.", "The remaining notes are on the crystal's structure and ground state.", "The crystal's relaxation moved far from the starting structure.", "Its cell's b ends 7% shorter than in the measured structure from which it began. The calculation leaves out thermal and zero-point expansion."]}, "run_times": {"this_property": ["r²SCAN+rVV10 single point with electric field gradients (70 atoms, 60 k-points, spin-polarised): 8.6 min on 16 vCPUs (Intel Xeon).", "r²SCAN+rVV10 single point (70 atoms, 60 k-points, spin-polarised): 7.7 min on 16 vCPUs (Intel Xeon).", "Together these used 4.3 vCPU-hours."]}}